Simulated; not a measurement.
{"formula": "Ca3Pd4Sb2", "space_group": "C2/m", "property": "orbital make-up of the electronic states", "method": {"name": "r²SCAN, with Löwdin's projections of the states", "program": "our DFT code", "known_error": "In our tests on 61 crystals, our DFT code and VASP agreed within 0.05 eV on a centre and 1 point on a share nine times in ten, but another choice of orbitals often changes a share by 10 to 60% of itself, and typically moves a centre by 0.1 eV, or by 0.3 for an early metal's d and 0.7 for a metal's p."}, "notes": ["Our DFT code projects the states on free atoms' orbitals, made orthogonal by Löwdin's method, and our own script averages over energy, so counts and shares are approximate.", "A shell's centre is the mean energy of the middle 80% of its filled states, over all its element's atoms, and its marks are the means around their 10% and 90% points. Its count includes its share of the bonds, so a formally empty shell has one too.", "Energies are from the Fermi level, and states are counted down to −12 eV, or −17 for Sb 5s and Sb 5p. A shell may have gaps between its marks, so its centre is a mean and needn't be a level. Weight in a distant band can pull a mark far out, and the centre too.", "Densities of states are of both spins, and are converged to about 5%, except beside narrow peaks and in dips. Those at the Fermi level are averaged over about 0.1 eV, so beside a steep edge they take in its tail.", "The rest of the states lies in shells that aren't named, such as most elements' outer s, or in no orbital, as between the atoms. Most metals' empty p shells aren't projected on, so their neighbours' counts and shares take in part of that weight.", "The empty d shell of Ca is projected on for the shares, and not for the counts.", "The d shell of Ca is wide enough to take in part of the neighbours' states, so its weight at the Fermi level can be too high.", "These states are calculated without spin–orbit coupling, which would split Sb 5p."], "values": {"filled_shells": {"Pd 4d": {"electrons_per_atom": 9.5, "centre_eV": -2.96, "lower_mark_eV": -4.5, "upper_mark_eV": -1.6}, "Sb 5s": {"electrons_per_atom": 1.7, "centre_eV": -9.79, "lower_mark_eV": -10.5, "upper_mark_eV": -4.0}, "Sb 5p": {"electrons_per_atom": 4.1, "centre_eV": -3.17, "lower_mark_eV": -5.4, "upper_mark_eV": -0.5}}, "states_at_the_fermi_level_per_eV_per_atom": 0.22, "mean_states_per_eV_per_atom_in_ranges_from_the_fermi_level": {"−1.5 to 0 eV": 0.52, "−0.3 to 0 eV": 0.4, "0 to 0.3 eV": 0.2, "0 to 1.5 eV": 0.36}, "shares_at_the_fermi_level_percent": {"Sb 5p": 32, "Pd 4d": 31, "Ca 3d": 20, "Sb 5s": 1, "the rest": 16}, "states_at_the_fermi_level_per_eV_per_atom_of_its_element": {"Ca 3d": 0.13, "Pd 4d": 0.15, "Sb 5s": 0.011, "Sb 5p": 0.31}}, "structure": {"cell": {"a": 10.248, "b": 4.549, "c": 8.791, "beta": 96.24}, "sites": [["Ca", "2a", 0, 0, 0], ["Ca", "4i", 0.3716, 0, 0.6104], ["Pd", "4i", 0.083, 0, 0.6307], ["Pd", "4i", 0.2649, 0, 0.9113], ["Sb", "4i", 0.3295, 0, 0.2196]], "relaxed_in": "r²SCAN", "starting_structure": "a calculated one from the Alexandria database"}, "ground_state": {"method": "r²SCAN", "program": "our DFT code", "energy_above_hull_meV_per_atom": 59, "magnetic_order": "none"}, "notes_on_the_results": {"notes": ["Within 1.5 eV of the Fermi level the density of states, per eV and atom and averaged over about 0.1 eV, is highest (0.61) at −1.30 eV. Within 1.5 eV of the Fermi level it is lowest (0.20) at +0.15 eV."]}, "run_times": {"this_property": ["Our DFT code, r²SCAN single point with density of states, 2 runs (9 atoms, 324 k-points, 2,048-point k-mesh for the density of states): 39 to 42 s each on 16 vCPUs (AMD EPYC).", "Of these, the runs added for the analysis of the shells (methods run: r²SCAN) used 10 vCPU-minutes.", "Of these, the runs added for the analysis of the Fermi level (methods run: r²SCAN) used 11 vCPU-minutes.", "A calculation may also rest on runs that weren't added for it."]}}